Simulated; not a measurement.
{"material": "amorphous SiO₂/largely crystalline HfO₂ with an oxide layer of 50% Ce and 50% Zr", "family": "dipole layers between amorphous silica and largely crystalline hafnia", "design": {"dopant": "Ce", "codopant": "Zr", "share": 50}, "added_cations_1e14_per_cm2": {"Ce": 3.63, "Zr": 3.63}, "method": "Learned potentials made this structure. NEP89 quenched the two films, and PET-MAD relaxed them, and then, with every mass set to 25 u, melted the middle of the stack at 5000 K, held it at 3200 K for 4.5 ps, cooled it to 1400 K in 9 ps and then to 100 K, and relaxed it. r²SCAN at 500 eV (PAW, Γ point, dipole correction) then relaxed it for up to 12 steps, towards 0.12 eV/Å. Atoms tagged 0 stayed where the potentials put them, and those tagged 2 moved as one body. The undoped stacks' and crystalline oxides' values were calculated beforehand in the DFT code, with the same PAW files. A threshold shift is the vacuum step of a blank, which is the same stack with a layer of HfO₂, less this stack's.", "check_against_measurements": "This method missed its check: for six elements, differences between mean shifts were 0.32 V off, where 0.25 was allowed and predicting no change gives 0.44. That supports a large change's direction, and not its size. The other quantities are unchecked. No measured shift was compared for Ce. No measured shift was compared for Zr.", "limits": "There is no silicon channel, gate metal or fixed charge, and the layer was put at the interface by hand. The potentials have no explicit long-range electrostatics. PET-MAD's energies favour large dipoles more than r²SCAN's do, so it probably exaggerates differences between layers. The slab's free faces can set its gap. The melt's height is fixed by an assumed volume for each oxide, which the added thickness mostly repeats.", "note": "This is one small glass. Its step scatters from glass to glass by 0.6 to 1.2 V, depending on the layer, so only the mean of many is a prediction. A state's shares are as the DFT code divides it among the atoms, and another division would give other shares.", "zero_of_the_shifts": "The blank only adds HfO₂ to HfO₂, which should shift nothing, yet its vacuum step lies 0.26 ± 0.05 V from that of the stack with no layer, for an unknown cause. So the zero of these shifts is unsure by about that much, and those from the blank were mostly more negative than the measured ones.", "threshold_shift_of_all_cells_V": {"mean": -0.404, "standard_error": 0.06, "cells": 124, "mean_from_the_stack_with_no_layer": -0.144}, "r2SCAN": {"vacuum_step_hafnia_less_silica_eV": -0.374, "slab_gap_eV": 1.039, "highest_filled_state_shares": {"O": 0.95, "Si": 0.0, "Hf": 0.04, "Ce": 0.0, "Zr": 0.0}, "lowest_empty_state_shares": {"O": 0.03, "Si": 0.0, "Hf": 0.0, "Ce": 0.97, "Zr": 0.0}, "threshold_shift_V": -1.197, "largest_force_left_eV_per_angstrom": 0.082, "dopants": {"Ce": {"effective_coordination_number": 4.92, "oxygen_bond_angstrom": 2.213, "share_of_its_oxygens_on_Si": 0.17, "share_of_its_oxygens_on_Hf": 0.67}, "Zr": {"effective_coordination_number": 5.41, "oxygen_bond_angstrom": 2.074, "share_of_its_oxygens_on_Si": 0.21, "share_of_its_oxygens_on_Hf": 0.68}}, "Si_O_Si_bridges": 43, "oxygens_on_one_Si": 10, "O_O_bonds": 0}, "structure_from_the_learned_potentials": {"cell_angstrom": [10.5, 10.5, 29.0], "elements": "O Si Si O O Si Si O O Si O O O O O O Si Si O O O O O Si O O O O O Si O O Si Si Si O O O O O Si O Si O O Si O Si O O O O O O Si Si Si O Si O Si O O O O O Si Si Si O O O O O O O Hf O O Hf Hf O Hf O Hf O O Hf O O O Hf O O Hf O Hf O O Hf O O O O Hf O O O Hf Hf O O O Hf O Hf O Hf O O O Hf O Hf O Hf O O O Hf O O Hf O O Hf O Hf O O O Hf O O O Ce Zr Ce Zr Ce O O O O O O O O O O O O O O Zr O Zr Ce", "tags": "011101101001001000001100111100000101100011010011010001100011010011011000122121121211212112122221111211222212211222212111211221121211122122112122111111111111111111111111", "positions_angstrom": [[3.617, 1.126, 7.283], [1.466, 1.173, 10.689], [7.969, 9.746, 11.231], [8.146, 0.561, 10.254], [2.63, 7.328, 5.457], [7.026, 5.955, 11.682], [2.882, 3.359, 12.324], [6.095, 4.151, 5.694], [10.347, 6.003, 15.402], [1.507, 3.139, 6.079], [9.418, 0.23, 5.91], [2.053, 8.335, 9.852], [2.141, 4.634, 5.84], [0.182, 6.115, 5.902], [6.081, 2.921, 10.128], [10.441, 2.784, 5.747], [6.279, 2.517, 5.884], [1.749, 6.162, 6.233], [7.219, 9.412, 6.762], [8.988, 1.961, 7.833], [3.923, 10.473, 12.802], [1.742, 2.251, 11.883], [2.459, 2.173, 5.183], [8.832, 9.543, 6.863], [6.19, 4.635, 12.153], [4.426, 8.692, 10.878], [0.65, 10.479, 14.125], [1.891, 7.98, 12.548], [9.32, 8.074, 6.467], [2.61, 7.685, 8.552], [4.846, 8.746, 6.223], [6.202, 2.205, 7.483], [6.778, 5.261, 6.684], [9.583, 9.845, 13.983], [9.443, 6.507, 6.838], [0.09, 1.375, 9.856], [6.509, 9.764, 11.951], [1.699, 2.822, 7.674], [9.465, 6.393, 8.47], [7.808, 2.2, 5.432], [1.194, 8.494, 11.162], [5.792, 6.587, 10.806], [3.26, 8.761, 6.0], [9.093, 9.825, 12.414], [5.09, 1.649, 5.167], [9.194, 1.832, 6.208], [2.714, 1.45, 9.677], [4.979, 9.344, 12.298], [9.324, 9.931, 8.362], [10.43, 7.538, 10.843], [3.969, 6.852, 8.866], [2.619, 8.9, 7.478], [6.53, 4.688, 8.184], [1.977, 2.313, 16.43], [5.951, 3.027, 11.791], [3.077, 2.262, 8.31], [6.088, 8.315, 7.13], [6.265, 6.781, 6.639], [9.116, 7.058, 9.993], [1.296, 10.154, 11.374], [3.602, 1.123, 5.652], [4.392, 2.729, 12.209], [8.343, 5.433, 6.339], [1.749, 6.509, 7.84], [8.171, 8.383, 10.308], [9.32, 6.122, 19.91], [5.746, 3.326, 8.561], [9.243, 0.896, 9.082], [5.055, 7.617, 9.837], [5.972, 8.356, 8.762], [3.092, 10.142, 5.15], [4.138, 3.494, 8.41], [6.623, 9.224, 15.925], [0.235, 7.848, 21.827], [0.283, 9.6, 23.782], [9.372, 9.621, 19.542], [1.649, 9.598, 22.307], [3.986, 7.945, 18.021], [4.145, 2.537, 19.948], [6.898, 2.591, 22.325], [10.434, 7.843, 19.676], [5.487, 0.846, 21.837], [7.796, 2.71, 18.256], [6.553, 4.414, 18.238], [9.49, 4.342, 23.417], [2.129, 6.162, 16.471], [8.342, 9.596, 23.847], [10.396, 4.335, 19.673], [1.372, 9.589, 20.203], [8.009, 4.341, 22.038], [6.677, 6.137, 20.157], [6.898, 6.092, 22.325], [3.085, 9.596, 23.841], [8.344, 6.095, 23.847], [1.649, 2.597, 22.304], [6.587, 9.573, 20.216], [5.364, 7.882, 19.748], [2.566, 3.977, 13.811], [6.973, 2.254, 12.758], [6.901, 9.593, 22.321], [1.329, 0.709, 18.207], [4.096, 9.551, 20.071], [5.528, 2.591, 23.798], [5.482, 4.341, 21.839], [1.648, 6.098, 22.307], [2.764, 7.848, 22.023], [8.81, 0.483, 14.845], [8.012, 7.843, 22.034], [9.488, 7.844, 23.417], [5.217, 4.317, 19.722], [4.16, 6.134, 19.886], [5.484, 7.837, 21.838], [8.343, 2.591, 23.85], [9.49, 0.845, 23.416], [5.529, 6.09, 23.798], [2.395, 9.54, 13.714], [0.232, 4.347, 21.825], [5.377, 0.798, 19.709], [6.784, 0.83, 18.218], [7.332, 6.333, 16.174], [0.285, 2.597, 23.782], [2.691, 2.51, 18.489], [6.636, 2.602, 20.114], [4.231, 4.345, 23.419], [5.527, 9.594, 23.788], [2.742, 9.592, 18.648], [1.361, 6.093, 20.111], [2.766, 0.846, 22.021], [1.276, 4.283, 18.171], [4.231, 7.844, 23.419], [3.77, 4.275, 18.174], [9.373, 7.51, 17.78], [0.283, 1.047, 16.279], [2.762, 4.35, 22.023], [0.284, 6.095, 23.783], [10.433, 0.88, 19.7], [0.237, 0.851, 21.825], [4.232, 0.844, 23.418], [2.351, 8.756, 15.484], [1.387, 2.548, 20.114], [8.015, 0.844, 22.03], [7.869, 6.046, 18.362], [3.086, 2.597, 23.834], [3.086, 6.098, 23.838], [4.697, 8.231, 13.48], [5.405, 7.685, 16.06], [8.151, 2.562, 14.514], [1.246, 4.255, 15.71], [8.482, 6.298, 14.586], [8.094, 9.649, 17.6], [9.37, 1.281, 17.721], [7.346, 6.856, 12.962], [9.312, 2.582, 19.869], [7.382, 2.693, 16.231], [8.338, 5.82, 10.724], [8.486, 4.461, 13.981], [9.608, 8.291, 14.503], [3.87, 0.754, 18.189], [10.341, 9.609, 16.631], [3.001, 4.777, 11.508], [9.086, 4.382, 18.053], [1.406, 7.931, 18.234], [10.166, 2.728, 15.277], [4.588, 5.956, 14.848], [0.598, 7.736, 16.262], [6.653, 7.807, 18.158], [2.662, 6.019, 18.479], [3.914, 6.04, 13.022]]}, "structure_after_r2SCAN": {"cell_angstrom": [10.5, 10.5, 29.0], "elements": "O Si Si O O Si Si O O Si O O O O O O Si Si O O O O O Si O O O O O Si O O Si Si Si O O O O O Si O Si O O Si O Si O O O O O O Si Si Si O Si O Si O O O O O Si Si Si O O O O O O O Hf O O Hf Hf O Hf O Hf O O Hf O O O Hf O O Hf O Hf O O Hf O O O O Hf O O O Hf Hf O O O Hf O Hf O Hf O O O Hf O Hf O Hf O O O Hf O O Hf O O Hf O Hf O O O Hf O O O Ce Zr Ce Zr Ce O O O O O O O O O O O O O O Zr O Zr Ce", "tags": "011101101001001000001100111100000101100011010011010001100011010011011000122121121211212112122221111211222212211222212111211221121211122122112122111111111111111111111111", "positions_angstrom": [[3.617, 1.126, 7.283], [1.433, 1.133, 10.637], [7.954, 9.698, 11.102], [8.049, 0.543, 10.164], [2.63, 7.328, 5.457], [6.981, 5.855, 11.603], [2.886, 3.324, 12.084], [6.095, 4.151, 5.694], [10.415, 5.866, 15.03], [1.507, 3.139, 6.079], [9.418, 0.23, 5.91], [2.039, 8.216, 9.892], [2.141, 4.634, 5.84], [0.182, 6.115, 5.902], [6.119, 2.845, 10.056], [10.441, 2.784, 5.747], [6.279, 2.517, 5.884], [1.749, 6.162, 6.233], [7.219, 9.412, 6.762], [8.988, 1.961, 7.833], [3.986, 10.531, 12.672], [1.697, 2.228, 11.815], [2.459, 2.173, 5.183], [8.832, 9.543, 6.863], [6.161, 4.53, 12.055], [4.435, 8.611, 10.876], [0.701, 10.328, 13.889], [1.891, 7.977, 12.572], [9.32, 8.074, 6.467], [2.61, 7.685, 8.552], [4.846, 8.746, 6.223], [6.202, 2.205, 7.483], [6.778, 5.261, 6.684], [9.63, 9.714, 13.737], [9.443, 6.507, 6.838], [0.036, 1.364, 9.862], [6.54, 9.671, 11.903], [1.699, 2.822, 7.674], [9.465, 6.393, 8.47], [7.808, 2.2, 5.432], [1.166, 8.465, 11.182], [5.762, 6.461, 10.695], [3.26, 8.761, 6.0], [9.171, 9.776, 12.17], [5.09, 1.649, 5.167], [9.194, 1.832, 6.208], [2.693, 1.42, 9.645], [4.999, 9.346, 12.24], [9.324, 9.931, 8.362], [10.403, 7.488, 10.881], [3.969, 6.852, 8.866], [2.619, 8.9, 7.478], [6.53, 4.688, 8.184], [2.08, 2.16, 15.927], [5.925, 2.94, 11.685], [3.077, 2.262, 8.31], [6.088, 8.315, 7.13], [6.265, 6.781, 6.639], [9.113, 7.013, 9.986], [1.315, 10.116, 11.274], [3.602, 1.123, 5.652], [4.36, 2.647, 12.026], [8.343, 5.433, 6.339], [1.749, 6.509, 7.84], [8.149, 8.329, 10.202], [9.43, 5.96, 19.462], [5.746, 3.326, 8.561], [9.208, 0.895, 9.067], [5.069, 7.579, 9.807], [5.972, 8.356, 8.762], [3.092, 10.142, 5.15], [4.138, 3.494, 8.41], [6.783, 9.026, 15.469], [0.345, 7.68, 21.315], [0.394, 9.432, 23.27], [9.483, 9.448, 19.079], [1.76, 9.43, 21.795], [4.122, 7.702, 17.492], [4.242, 2.371, 19.436], [7.008, 2.423, 21.814], [10.555, 7.681, 19.236], [5.597, 0.678, 21.325], [7.909, 2.552, 17.847], [6.668, 4.257, 17.79], [9.6, 4.174, 22.906], [2.239, 6.107, 15.935], [8.452, 9.427, 23.335], [10.52, 4.176, 19.2], [1.501, 9.44, 19.663], [8.12, 4.173, 21.527], [6.771, 5.974, 19.672], [7.008, 5.924, 21.813], [3.195, 9.428, 23.33], [8.454, 5.927, 23.335], [1.759, 2.429, 21.792], [6.697, 9.413, 19.68], [5.454, 7.718, 19.254], [2.627, 4.061, 13.519], [6.936, 2.087, 12.566], [7.012, 9.425, 21.809], [1.429, 0.558, 17.703], [4.194, 9.378, 19.446], [5.638, 2.423, 23.286], [5.593, 4.173, 21.327], [1.758, 5.93, 21.795], [2.874, 7.68, 21.511], [8.843, 0.351, 14.567], [8.123, 7.675, 21.522], [9.598, 7.676, 22.905], [5.305, 4.152, 19.232], [4.252, 5.966, 19.399], [5.594, 7.669, 21.327], [8.453, 2.423, 23.339], [9.601, 0.677, 22.904], [5.639, 5.922, 23.286], [2.577, 9.536, 13.702], [0.343, 4.178, 21.314], [5.445, 0.626, 19.196], [6.857, 0.694, 17.719], [7.418, 6.108, 15.793], [0.396, 2.429, 23.271], [2.816, 2.349, 17.97], [6.731, 2.43, 19.628], [4.342, 4.177, 22.908], [5.638, 9.426, 23.276], [2.828, 9.432, 17.997], [1.479, 5.907, 19.613], [2.877, 0.678, 21.509], [1.39, 4.157, 17.657], [4.342, 7.676, 22.908], [3.88, 4.121, 17.651], [9.517, 7.299, 17.314], [0.378, 0.888, 15.865], [2.873, 4.182, 21.511], [0.394, 5.927, 23.272], [10.549, 0.721, 19.223], [0.348, 0.683, 21.313], [4.343, 0.676, 22.906], [2.468, 9.045, 15.573], [1.497, 2.395, 19.586], [8.125, 0.676, 21.519], [7.979, 5.861, 17.935], [3.196, 2.428, 23.322], [3.196, 5.93, 23.327], [4.562, 8.29, 13.448], [5.561, 7.49, 15.653], [8.246, 2.437, 14.16], [1.259, 4.131, 15.354], [8.57, 6.132, 14.23], [8.167, 9.514, 17.203], [9.46, 1.133, 17.319], [7.209, 6.831, 12.848], [9.424, 2.435, 19.44], [7.458, 2.608, 15.832], [8.33, 5.767, 10.696], [8.577, 4.343, 13.512], [9.654, 8.139, 14.158], [3.974, 0.619, 17.639], [10.314, 9.458, 16.261], [3.011, 4.693, 11.189], [9.208, 4.217, 17.592], [1.515, 7.73, 17.802], [10.242, 2.573, 14.885], [4.715, 5.792, 14.399], [0.594, 7.597, 15.926], [6.785, 7.641, 17.697], [2.789, 5.873, 17.979], [3.806, 6.003, 12.733]]}, "run_times": ["melt and quench of 2 cells with the learned potential PET-MAD, 64 runs (168 atoms): 3,961 to 6,236 s each on 4 vCPUs (AMD EPYC, Intel Xeon).", "r²SCAN relaxation, 126 runs (168 atoms): 419 to 7,261 s each on 16 vCPUs (AMD EPYC, Intel Xeon).", "HSE06 single point, 4 runs (168 atoms): 572 to 2,660 s each on 16 vCPUs (AMD EPYC, Intel Xeon).", "r²SCAN relaxation, with no result as it passed its time limit: 21,604 s on 16 vCPUs (AMD EPYC)."]}